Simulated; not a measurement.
{"formula": "Y3O4Br", "space_group": "Cmcm", "property": "point defect", "of": {"defect": "Cl on O's site", "site": ["O", "4c", 0, 0.5666, 0.25]}, "method": {"name": "HSE06 supercell at one k-point, with the atoms held where r²SCAN left them after a search in PBEsol, and corrected for its size", "program": "VASP 6.6.1, with our DFT code for the band gap and the permittivities, and pydefect 0.10.1 for the correction"}, "notes": ["The study in r²SCAN has these doubts. A charge more negative than −1 would be unusual for this defect, and isn't counted. Its last electrons may be trapped on the host's atoms beside it. Whether a charge more negative than −1 is stable isn't known, since that turns on an energy that this method can't give. The hybrid ran only on its structures, so a level beside a charge of −2 isn't settled here either.", "Only the nearest neighbours are listed, so longer bonds may be left out.", "The remaining notes are on the crystal's structure and ground state.", "The gap in r²SCAN is typically 20 to 30% too narrow, by our tests."], "caution": "Some of these results are doubtful; see the notes after them.", "structure": {"cell": {"a": 4.064, "b": 11.721, "c": 11.616}, "sites": [["Y", "4c", 0, 0.3819, 0.25], ["Y", "8f", 0, 0.3141, 0.603], ["O", "4c", 0, 0.5666, 0.25], ["O", "4c", 0, 0.809, 0.25], ["O", "8f", 0, 0.27, 0.0896], ["Br", "4a", 0, 0, 0]], "relaxed_in": "r²SCAN", "starting_structure": "a calculated one from the Materials Project"}, "values": {"host_band_gap_eV": 5.77, "stable_charges": [1, 0, -1], "further_charges_may_be_stable": true, "transition_levels": [{"charges": "+1/0", "above_valence_band_eV": 5.01, "below_conduction_band_eV": 0.76}, {"charges": "0/-1", "above_valence_band_eV": 5.35, "below_conduction_band_eV": 0.42}]}, "ground_state": {"method": "r²SCAN", "program": "our DFT code", "energy_above_hull_meV_per_atom": 0, "magnetic_order": "none"}, "notes_on_the_results": {"notes": ["Charges from +1 to −3 were calculated, in a supercell of 80 atoms whose images lie 11.6 Å apart. There, at one mean-value k-point, away from Γ, VASP relaxed 26 defect structures with PBEsol, and then, with r²SCAN, the best at each charge that the defect held. A relaxation stops, often at its first step in the second functional, once it is predicted to gain under 4 meV more in the first or 8 meV in the second, and that gain is counted. One that runs out of steps may have up to 50 meV left. The size correction (after Kumagai and Oba) uses a static permittivity of 9.4 to 15.0 by axis. Of three sites it is on the one that is lowest at a charge of +1, by 0.92 and 1.35 eV in PBEsol. Its other charges were started only there, and on another site its levels may differ.", "VASP then ran HSE06 on five of the defect's structures and on the perfect cell, with the atoms held. Those are the states that were stable in r²SCAN or might become so, and the hybrid hasn't tested any other charge. The valence-band top is the perfect cell's highest level, moved by r²SCAN's step from its k-point to the true top, and the gap of 5.8 eV is HSE06's by our DFT code.", "As the Fermi level rises through the gap, the defect's charge goes from +1 to 0, then −1. (+1/0) lies 5.01 eV above the valence-band top and 0.76 eV below the conduction-band bottom. (0/−1) lies 5.35 eV above the valence-band top and 0.42 eV below the conduction-band bottom.", "Counting from the valence-band top, the study from r²SCAN's energies, in the same gap, has (+1/0) at 4.87 eV; (0/−1) at 5.35 eV; (−1/−2) at 5.72 eV. Not all of that study's levels are settled.", "At a charge of +1, it has 3 Y at 2.60 to 2.68 Å and 2 O at 3.03 to 3.12 Å, where O had 3 Y at 2.17 to 2.21 Å and 1 O at 2.84 Å, and lies 1.0 Å off the site. At a charge of 0, with one unpaired electron and 74% of the atoms' spin on three Y, it has 3 Y at 2.69 to 2.76 Å and 5 O at 2.90 to 3.19 Å, where O had 3 Y at 2.17 to 2.21 Å and 1 O at 2.84 Å, and lies 1.5 Å off the site. At a charge of −1, it has 6 Y at 2.81 to 3.27 Å, 5 O at 2.86 to 3.24 Å and 2 Br at 3.32 Å, where O had 3 Y at 2.17 to 2.21 Å and 1 O at 2.84 Å, and lies 1.7 Å off the site.", "HSE06 often makes so wide a gap too narrow, by a few tenths of an eV or, in the widest, by over 2 eV, so levels may lie further from one edge or both than is given, and one just inside the true gap may be missed."], "on_the_method": {"known_error": "Twenty donors' levels were 0.13 eV from measured ones on average, but the eight deeper than 0.1 eV were 0.3 off and the worst 1.2."}}, "run_times": {"this_property": ["Our DFT code, r²SCAN single point (16 atoms, 40 k-points): 7 s on 4 vCPUs (Intel Xeon 6975P-C).", "Our DFT code, HSE06 single point with band energies (16 atoms, 24 k-points, bands at 1 k-point): 62 s on 16 vCPUs (AMD EPYC).", "Our DFT code, r²SCAN single point with band energies (16 atoms, 96 k-points, bands at 4 k-points): 12 s on 4 vCPUs (AMD EPYC).", "Our DFT code, r²SCAN DFPT Γ-point phonons, permittivity and Born charges with their ground state (16 atoms, 40 k-points, further k-points of its own for the field's response): 46 s on 16 vCPUs (AMD EPYC).", "pydefect, finite-size charge corrections, 30 runs: 2 to 3 s each on 4 vCPUs (AMD EPYC), summing to 83 s.", "Its runs, timed or not, include those on the perfect crystal, and the semilocal search for the defect's structures."]}}